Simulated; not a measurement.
{"formula": "InAlP2", "space_group": "P-4m2", "property": "a dopant's or impurity's charge states, levels and formation energy", "of": {"defect": "Pb on In's site"}, "series": ["Guests on In's site in InAlP2 (P-4m2)", "Pb on In's site in different crystals"], "results": {"r²SCAN": {"method": {"name": "r²SCAN supercell at one k-point, searched from several starting structures in PBEsol, corrected for its size, and set against HSE06's band edges, with the energies of the states that are stable or nearly so from a larger supercell of 96 atoms", "program": "VASP 6.6.1 for the supercells and the alignment of the band edges, and our DFT code for the host's permittivities, gap in HSE06 and competing phases, with our own scripts for the search, the relaxations and the size correction", "known_error": "As it's run here, 16 levels of single donors were 0.12 eV from measured ones on average, or 39% of their mean depth. It gave no value for 4 more, which may be the harder ones. The tests of the method as it's run here weren't blind: the calculation, and our rules for which values count, were refined after results on those cases had been seen, though nothing was fitted to them. With earlier builds and no larger supercell, a blind test missed our pass mark on 20 donors, whose depths were 0.15 eV from measured ones on average (75% of the mean depth). Formation energies were checked only for 8 interstitial 3d metals in Si, and were 0.43 eV (16%) from measured ones on average, and mostly too low.", "formation_energies": "They are VASP's, all raised by 0.01 eV, which is our DFT code's difference from it on single points at a charge of +1, each with its own elements. That is because VASP's PAW files here are lighter."}, "values": {"host_band_gap_in_HSE06_eV": 2.27, "stable_charges": [1, 0, -1], "transition_levels": [{"charges": "+1/0", "above_valence_band_eV": 1.43, "below_conduction_band_eV": 0.83}, {"charges": "0/-1", "above_valence_band_eV": 1.85, "below_conduction_band_eV": 0.42}], "formation_energy_with_fermi_level_at_valence_band_top_eV": {"+1": -0.22, "0": 1.21, "-1": 3.06}, "formation_energy_with_fermi_level_in_mid_gap_eV": 0.91, "growth_for_these_energies": {"favours_the_defect": "most", "chemical_potentials_from_elements_at_0_K_eV": {"Pb": -0.04, "In": -0.7}, "in_equilibrium_with": ["the phases into which the crystal would decompose, in its place", "solid Pb₃P₂ from Alexandria", "solid PbP₇ from the Materials Project", "solid InP from the Materials Project"]}, "unpaired_electrons": {"+1": 0, "0": 1, "-1": 0}}, "bader_charges": {"method": "Bader's partition of r²SCAN's density in our DFT code, on VASP's structures and spins, in units of e. They are usually much smaller than formal charges.", "by_the_cell's_charge": {"+1": {"guest": 0.76, "atom_that_it_replaces": 0.97, "nearest_neighbours": [{"element": "P", "count": 4, "mean_charge": -1.41, "in_the_perfect_crystal": -1.59}]}, "0": {"guest": 0.71, "atom_that_it_replaces": 0.97, "nearest_neighbours": [{"element": "P", "count": 4, "mean_charge": -1.52, "in_the_perfect_crystal": -1.59}]}, "−1": {"guest": 0.67, "atom_that_it_replaces": 0.97, "nearest_neighbours": [{"element": "P", "count": 4, "mean_charge": -1.65, "in_the_perfect_crystal": -1.59}]}}}, "second_code": {"method": "Our DFT code repeated the stable states in r²SCAN as single points on VASP's structures and spins, with its own PAW files and its own energies of the elements. It then searched each for a lower electronic state, with the spin free and the atoms held. The structures, the band edges, any change in a larger supercell and any hydrogen-like estimate are taken from the first calculation, so those aren't checked.", "levels_above_valence_band": {"(+1/0)": {"VASP_eV": 1.43, "dft_eV": 1.44, "difference_as_percent_of_the_gap": 0.4}, "(0/−1)": {"VASP_eV": 1.85, "dft_eV": 1.85, "difference_as_percent_of_the_gap": 0.0}}, "formation_energy_from_the_elements_in_mid_gap": {"VASP_eV": 1.57, "dft_eV": 1.58, "difference_as_percent": 0.7}, "search_by_charge": {"+1": "It found no state more than 0.05 eV lower.", "0": "It found no state more than 0.05 eV lower.", "−1": "It found no state more than 0.05 eV lower."}}, "g0w0": {"method": "Our DFT code ran G₀W₀ from r²SCAN, without spin–orbit coupling, on the host's own cell, with a k-mesh of 4×4×3, and on the defect's closed shells, with the supercell's 48 sites and one k-point. A closed shell's quasiparticle gives the level with the atoms held, and our own code corrects that for the cell's size, taking its charge as a point. VASP's energy of the relaxation that follows is added where an electron leaves, and subtracted where one arrives. A level that takes several electrons at once is the mean of its steps. These levels weren't converged in the cell's size or checked against measurements, and a d or f level can depend strongly on the functional from which G₀W₀ starts.", "host's_gap_eV": 2.49, "levels": {"(+1/0)": {"r²SCAN's_level_as_percent_of_HSE06's_gap": 63, "G₀W₀'s_level_above_its_valence_band_eV": 1.54, "as_percent_of_its_gap": 62, "steps": [{"from_charge": 1, "to_charge": 0, "G₀W₀'s_level_with_the_atoms_held_eV": 1.8, "r²SCAN's_relaxation_energy_eV": 0.27, "change_in_a_larger_supercell_eV": 0.01}]}, "(0/−1)": {"r²SCAN's_level_as_percent_of_HSE06's_gap": 82, "G₀W₀'s_level_above_its_valence_band_eV": 1.96, "as_percent_of_its_gap": 79, "steps": [{"from_charge": -1, "to_charge": 0, "G₀W₀'s_level_with_the_atoms_held_eV": 1.76, "r²SCAN's_relaxation_energy_eV": 0.22, "change_in_a_larger_supercell_eV": -0.02}]}}}}, "HSE06": {"method": {"name": "HSE06 supercell at one k-point, with the atoms relaxed from where r²SCAN left them after a search in PBEsol, and corrected for its size, with r²SCAN's changes of energy in a larger supercell of 96 atoms", "program": "Our DFT code, after the semilocal runs in VASP 6.6.1, with our own scripts for the search, the relaxations and the size correction", "known_error": "As it's run here, 19 levels of single donors were 0.10 eV from measured ones on average, or 32% of their mean depth. It gave no value for 1 more, which may be the harder ones. The tests of the method as it's run here weren't blind: the calculation, and our rules for which values count, were refined after results on those cases had been seen, though nothing was fitted to them. With an earlier build of VASP, no larger supercell and the atoms held, a blind test missed our pass mark on 20 donors, whose depths were 0.13 eV from measured ones on average (59% of the mean depth)."}, "values": {"host_band_gap_eV": 2.27, "stable_charges": [1, 0, -1], "transition_levels": [{"charges": "+1/0", "above_valence_band_eV": 1.51, "below_conduction_band_eV": 0.76}, {"charges": "0/-1", "above_valence_band_eV": 1.85, "below_conduction_band_eV": 0.42}], "capture_of_a_carrier": {"charge_before": 0, "captures": "hole", "zero_phonon_line_eV": 1.51, "relaxation_energy_eV": 0.28, "mean_phonon_energy_meV": 37, "huang_rhys_factor": 7.6, "classical_barrier_to_nonradiative_capture_eV": 1.33, "emission_peak_if_radiative_eV": 1.22, "emission_width_at_300_K_eV": 0.31}}}, "DD-RSH-CAM": {"method": {"name": "DD-RSH-CAM supercell at one k-point, with the atoms relaxed from where r²SCAN left them after a search in PBEsol, and corrected for its size, with r²SCAN's changes of energy in a larger supercell of 96 atoms", "program": "Our DFT code, after the semilocal runs in VASP 6.6.1, with our own scripts for the search, the relaxations and the size correction", "known_error": "As it's run here, 20 levels of single donors were 0.15 eV from measured ones on average, or 50% of their mean depth, and mostly too deep. The tests of the method as it's run here weren't blind: the calculation, and our rules for which values count, were refined after results on those cases had been seen, though nothing was fitted to them. With an earlier build of VASP, no larger supercell and the atoms held, a blind test missed our pass mark on 17 donors, whose depths were 0.19 eV from measured ones on average (79% of the mean depth)."}, "values": {"host_band_gap_eV": 2.38, "stable_charges": [1, 0, -1], "transition_levels": [{"charges": "+1/0", "above_valence_band_eV": 1.63, "below_conduction_band_eV": 0.75}, {"charges": "0/-1", "above_valence_band_eV": 1.96, "below_conduction_band_eV": 0.41}], "capture_of_a_carrier": {"charge_before": 0, "captures": "hole", "zero_phonon_line_eV": 1.63, "relaxation_energy_eV": 0.25, "mean_phonon_energy_meV": 37, "huang_rhys_factor": 6.8, "classical_barrier_to_nonradiative_capture_eV": 1.87, "emission_peak_if_radiative_eV": 1.37, "emission_width_at_300_K_eV": 0.29}}}}, "formation_energy_from_the_elements_in_mid_gap": {"about": "The guest comes from its element at 0 K, and any atom that it replaces returns to its own, so no compound limits their chemical potentials. The Fermi level is in the middle of HSE06's gap, and each method has its own lowest charge there. The elements have r²SCAN's structures and magnetic orders in each method, but for weak moments and moves worth under 0.05 eV, and any change that r²SCAN found in a larger supercell is added in each. Unless it's noted otherwise, the r²SCAN and rev-vdW-DF2 values are VASP's, shifted by our DFT code's difference from it on single points in r²SCAN. The HSE06 value comes from the same code and supercells as its levels, with no dispersion forces. The rev-vdW-DF2 value comes from single points in VASP on r²SCAN's structures and spins, at each charge within 0.5 eV of the lowest in r²SCAN. HSE06's and rev-vdW-DF2's formation energies haven't been checked against measurements.", "r²SCAN": {"program": "VASP, shifted towards our DFT code", "charge": 1, "energy_eV": 1.58}, "HSE06": {"program": "our DFT code", "charge": 1, "energy_eV": 1.58, "by_charge_with_fermi_level_at_valence_band_top_eV": {"+1": 0.45, "0": 1.95, "−1": 3.8}}, "rev-vdW-DF2": {"program": "VASP, shifted towards our DFT code", "charge": 1, "energy_eV": 1.51}, "agreement": {"on_the_sign": "they agree", "spread_eV": 0.07, "spread_as_percent_of_the_mean_size": 4}}, "explaining_quantities": {"about": "These are for the first supercell, and the charges that came out stable, except those whose energy is only an estimate. Each functional relaxes from the last one's structure, and stops once it's predicted to gain under 8 meV more (16 in r²SCAN, after its first step), so distances may be a few hundredths of an Å off its own minimum, or still the last one's. One k-point can split bonds that should be equal, by as much as 6% for a soft centre in a narrow gap, and so a splitting of that size doesn't show a real distortion. A guest's move off its site may be false too. Orbitals are Kohn–Sham ones at the supercell's one k-point, which misses the band edges, and count from that functional's own valence-band top with no correction for the cell's charge, so they aren't transition levels. The nearest atoms needn't all be bonded.", "host_band_edges_on_r²SCAN's_structure_with_the_mean_potentials_aligned": {"r²SCAN": {"valence_band_top_eV": 0.0, "conduction_band_bottom_eV": 1.92}, "HSE06": {"valence_band_top_eV": -0.27, "conduction_band_bottom_eV": 2.0}}, "host_static_permittivity_in_r²SCAN_principal_values": [10.9, 10.9, 11.0], "r²SCAN": {"moments_and_shares": "within VASP's atomic spheres", "nearest_atoms_of_the_replaced_atom_Å": {"P": [2.54, 2.54, 2.54, 2.54]}, "by_charge": {"+1": {"no_atom_moved_in_this_functional": true, "nearest_atoms_Å": {"P": [2.59, 2.59, 2.6, 2.6]}, "guest_off_its_site_Å": 0.01, "largest_move_of_a_host_atom_Å": 0.07, "the_cell's_moment_μB": 0, "highest_filled_orbital": {"eV": -0.44, "percent_on_the_guest": 0}, "lowest_empty_orbital": {"eV": 1.45, "percent_on_the_guest": 29}}, "0": {"no_atom_moved_in_this_functional": true, "nearest_atoms_Å": {"P": [2.67, 2.67, 2.67, 2.67]}, "guest_off_its_site_Å": 0.01, "largest_move_of_a_host_atom_Å": 0.14, "the_cell's_moment_μB": 1, "moment_on_the_guest_μB": 0.11, "highest_filled_orbital": {"eV": 1.23, "percent_on_the_guest": 28}, "lowest_empty_orbital": {"eV": 1.62, "percent_on_the_guest": 28}}, "-1": {"nearest_atoms_Å": {"P": [2.76, 2.77, 2.78, 2.78]}, "guest_off_its_site_Å": 0.02, "largest_move_of_a_host_atom_Å": 0.25, "the_cell's_moment_μB": 0, "highest_filled_orbital": {"eV": 1.35, "percent_on_the_guest": 26}, "lowest_empty_orbital": {"eV": 2.2, "percent_on_the_guest": 3}}}}, "HSE06": {"moments_and_shares": "Hirshfeld's and Voronoi's, in our DFT code", "nearest_atoms_of_the_replaced_atom_Å": {"P": [2.54, 2.54, 2.54, 2.54]}, "by_charge": {"+1": {"nearest_atoms_Å": {"P": [2.58, 2.58, 2.58, 2.58]}, "guest_off_its_site_Å": 0.0, "largest_move_of_a_host_atom_Å": 0.05, "the_cell's_moment_μB": 0, "highest_filled_orbital": {"eV": -0.47, "percent_on_the_guest": 0}, "lowest_empty_orbital": {"eV": 1.96, "percent_on_the_guest": 16}}, "0": {"nearest_atoms_Å": {"P": [2.68, 2.68, 2.68, 2.69]}, "guest_off_its_site_Å": 0.01, "largest_move_of_a_host_atom_Å": 0.15, "the_cell's_moment_μB": 1, "moment_on_the_guest_μB": 0.12, "highest_filled_orbital": {"eV": 1.32, "percent_on_the_guest": 16}, "lowest_empty_orbital": {"eV": 2.01, "percent_on_the_guest": 15}}, "-1": {"nearest_atoms_Å": {"P": [2.75, 2.75, 2.76, 2.76]}, "guest_off_its_site_Å": 0.03, "largest_move_of_a_host_atom_Å": 0.24, "the_cell's_moment_μB": 0, "highest_filled_orbital": {"eV": 1.46, "percent_on_the_guest": 14}, "lowest_empty_orbital": {"eV": 2.58, "percent_on_the_guest": 2}}}}, "DD-RSH-CAM": {"moments_and_shares": "Hirshfeld's and Voronoi's, in our DFT code", "nearest_atoms_of_the_replaced_atom_Å": {"P": [2.54, 2.54, 2.54, 2.54]}, "by_charge": {"+1": {"no_atom_moved_in_this_functional": true, "nearest_atoms_Å": {"P": [2.6, 2.6, 2.6, 2.6]}, "guest_off_its_site_Å": 0.01, "largest_move_of_a_host_atom_Å": 0.07, "the_cell's_moment_μB": 0, "highest_filled_orbital": {"eV": -0.47, "percent_on_the_guest": 0}, "lowest_empty_orbital": {"eV": 2.12, "percent_on_the_guest": 15}}, "0": {"no_atom_moved_in_this_functional": true, "nearest_atoms_Å": {"P": [2.67, 2.67, 2.67, 2.68]}, "guest_off_its_site_Å": 0.01, "largest_move_of_a_host_atom_Å": 0.14, "the_cell's_moment_μB": 1, "moment_on_the_guest_μB": 0.13, "highest_filled_orbital": {"eV": 1.38, "percent_on_the_guest": 16}, "lowest_empty_orbital": {"eV": 2.22, "percent_on_the_guest": 14}}, "-1": {"nearest_atoms_Å": {"P": [2.74, 2.75, 2.75, 2.76]}, "guest_off_its_site_Å": 0.03, "largest_move_of_a_host_atom_Å": 0.23, "the_cell's_moment_μB": 0, "highest_filled_orbital": {"eV": 1.49, "percent_on_the_guest": 14}, "lowest_empty_orbital": {"eV": 2.71, "percent_on_the_guest": 2}}}}}, "structure": {"host": {"relaxed_in": "r²SCAN", "relaxed_by": "our DFT code", "cell": {"a": 4.016, "c": 5.694}, "sites": [["In", "1a", 0, 0, 0], ["Al", "1c", 0.5, 0.5, 0.5], ["P", "2g", 0, 0.5, 0.2724]], "starting_structure": "a calculated one, made by putting other elements into a structure from the Materials Project or the Crystallography Open Database and relaxing it with the learned potential PET-OMat"}, "defect_in_r²SCAN": {"supercell_vectors_Å": [[-4.016, -8.033, -5.694], [4.016, -8.033, 5.694], [-8.033, 4.016, 5.694]], "the_16_nearest_atoms_from_the_guest_by_charge_Å": {"+1": [["P", 2.07, 0.0, -1.57], ["P", 0.0, 2.06, 1.58], ["P", 0.0, -2.06, 1.57], ["P", -2.07, 0.0, -1.57], ["Al", 1.99, -2.04, -2.85], ["Al", -2.0, 2.04, -2.86], ["Al", 2.04, 1.99, 2.86], ["Al", 2.01, 2.04, -2.86], ["Al", 2.04, -2.0, 2.86], ["Al", -2.0, -2.04, -2.86], ["Al", -2.04, 2.0, 2.87], ["Al", -2.04, -2.01, 2.87], ["In", 0.0, 4.05, -0.02], ["In", -4.05, 0.0, 0.04], ["In", 4.06, -0.01, 0.03], ["In", 0.0, -4.06, -0.02]], "0": [["P", 0.0, 2.1, 1.65], ["P", -0.01, -2.1, 1.64], ["P", 2.11, -0.01, -1.63], ["P", -2.11, -0.01, -1.64], ["In", -0.01, 4.01, 0.0], ["In", 0.01, -4.02, 0.0], ["In", 4.03, 0.0, 0.03], ["In", -4.04, -0.02, 0.0], ["Al", 2.02, 2.02, -2.87], ["Al", -2.03, 2.01, -2.88], ["Al", 2.02, -2.03, -2.87], ["Al", 2.02, 2.02, 2.88], ["Al", -2.03, -2.03, -2.87], ["Al", 2.02, -2.03, 2.88], ["Al", -2.03, 2.01, 2.89], ["Al", -2.03, -2.03, 2.88]], "-1": [["P", -0.01, -2.16, 1.72], ["P", 0.0, 2.15, 1.74], ["P", 2.18, -0.03, -1.72], ["P", -2.18, -0.03, -1.73], ["In", -0.02, 3.96, 0.02], ["In", 0.01, -3.99, 0.02], ["In", 4.0, 0.01, 0.02], ["In", -4.02, -0.04, -0.04], ["Al", 2.03, 1.99, -2.9], ["Al", -2.06, 1.98, -2.89], ["Al", -2.02, 2.03, 2.9], ["Al", 2.0, -2.06, 2.91], ["Al", -2.05, -2.04, -2.89], ["Al", 2.01, 2.04, 2.92], ["Al", -2.03, -2.05, 2.9], ["Al", 2.04, -2.04, -2.9]]}}}, "notes": {"on all the methods": ["Charges from +1 to −1 were calculated, in a supercell of 48 atoms whose images lie 10.6 Å apart. There, at one mean-value k-point, away from Γ, VASP relaxed 22 defect structures with PBEsol, and then, with r²SCAN, the best at each charge that the defect held. A relaxation stops, often at its first step in the second functional, once it is predicted to gain under 4 meV more in the first or 8 meV in the second (16 after its first step), and that gain is counted. One that runs out of steps may have up to 50 meV left. The size correction (after Kumagai and Oba) uses a static permittivity of 10.9 to 11.0 by axis. Of the structures in PBEsol, 12 began from random distortions, at charges of +1, 0 and −1. Where PBEsol left other forms near the best there, the lowest few were relaxed in r²SCAN too. That stage found no clearly lower state that is counted.", "Spin–orbit coupling is left out, and could move a level in the 6p shell of Pb by half an eV or more, though hardly one in its 6s shell.", "Only the nearest neighbours are listed, so longer bonds may be left out.", "Every value leaves out spin–orbit coupling, which in r²SCAN narrows the host's gap by 0.05 eV (3%).", "The host was relaxed with its symmetry kept. On a coarser k-mesh that both codes took, VASP's gap with the supercell's PAW files differs from our DFT code's in HSE06 by +0.003 eV (+0.1%), and in DD-RSH-CAM by +0.011 eV (+0.5%).", "DD-RSH-CAM's share of exact exchange comes from the electronic permittivity in r²SCAN, and wasn't made self-consistent.", "The search can still miss a lower structure. In 91 settled defects of a random sample, twelve further random starting structures at each charge that they held lowered the least energy at some Fermi level by over 0.1 eV in 11, in r²SCAN's first supercell. The median of those falls was 0.4 eV (17% of the gap), and the largest 1.9 eV. Counting unstable charges too, 27 of 424 states fell by over 0.1 eV. This record's values include no such further random structures.", "To scale any error here, 0.1 eV is 4.4% of this crystal's gap in HSE06. The tests and other runs of ours that the methods' notes cite mostly used earlier builds of the programs."], "on r²SCAN": ["Aligned by the mean electrostatic potential, HSE06's valence-band top lies 0.27 eV below r²SCAN's, and its conduction-band bottom 0.08 eV above r²SCAN's, whose gap is 1.92 eV with the supercell's settings. Unless it is said below, a deep level stays put while those edges move, so its depth changes by that edge's shift.", "With r²SCAN, VASP also relaxed the states that are stable or nearly so in a larger supercell, of 96 atoms whose images lie 13.9 Å apart, and corrected them likewise. That changed their energies by −0.03 eV at +1, −0.02 eV at 0 and −0.05 eV at −1. The results include those changes, while the structures and the relaxation that follows a capture are the first cell's. Any other charge takes the change of the nearest one that was repeated.", "At a charge of +1, it has 4 P at 2.59 Å, where In had 4 P at 2.54 Å. At a charge of 0, with one unpaired electron and 86% of the atoms' spin on one Pb and four P, it has 4 P at 2.67 Å, where In had 4 P at 2.54 Å. At a charge of −1, it has 4 P at 2.77 Å, where In had 4 P at 2.54 Å.", "These energies put the crystal 14 meV per atom above its competing phases of other formulas, which is within the functional's error, so it is taken as level with them, which narrows the chemical potentials' range or fixes them.", "Of that relaxation, 0.05 eV is the correction for the cell's size, mostly for the ions' polarisation beyond it. The motion and its forces are only those within the cell. By the forces that set off that motion, the phonons' mean energy is 37 meV, and so the Huang–Rhys factor is 5.6. That makes the band 0.21 eV wide at half its height in the cold, and 0.26 eV at 300 K. The two states' parabolas cross 1.8 eV up, which is the classical barrier to capture without light. Any error in HSE06's gap passes into these energies. Stiff modes rule the phonons' mean energy, so the Huang–Rhys factor is a lower bound. In our tests of an earlier version of this method in GaN, emission peaks were 0.15 to 0.9 eV too low, or 4 to 26% of its gap.", "With the Fermi level less than 0.22 eV above the valence-band top its energy is below zero, so it would form until it had pushed the Fermi level back.", "The chemical potentials rest on energies at 0 K in r²SCAN, by our DFT code, of the elements, the host and any competing phases, each relaxed within its symmetry and searched for lower magnetic states in small cells. Those phases were picked from lists of known and predicted crystals by earlier calculations and learned potentials' estimates, so one may have been missed. Unmeasured cells that seem to be only the host with a little of the guest weren't counted.", "The potentials depend on a compound of which our lists have no measured structure. If it isn't really so stable, the defect would usually cost less."], "on HSE06": ["Our DFT code then relaxed the perfect cell and three of the defect's structures in HSE06, on the same lattice. The perfect cell's atoms hardly moved. The valence-band top and the gap of 2.27 eV are HSE06's by our DFT code for the crystal's own cell, whose atoms were relaxed likewise, but on a k-mesh and with its symmetry kept. That hardly changed the gap.", "At each structure's end our DFT code searched for a lower electronic state, with the net spin free. The atoms were held in that search, so it can miss a state that is lower only once they have moved. For the states that count it found none more than 0.03 eV lower.", "With r²SCAN, VASP also relaxed the states that are stable or nearly so in a larger supercell, of 96 atoms whose images lie 13.9 Å apart, and corrected them likewise. That changed their energies by −0.03 eV at +1, −0.02 eV at 0 and −0.05 eV at −1. HSE06 wasn't run in that cell, and its energies at those charges are given the same changes. Any other charge takes the change of the nearest one that was repeated.", "As the Fermi level rises through the gap, the defect's charge goes from +1 to 0, then −1. (+1/0) lies 1.51 eV above the valence-band top and 0.76 eV below the conduction-band bottom. (0/−1) lies 1.85 eV above the valence-band top and 0.42 eV below the conduction-band bottom.", "At a charge of +1, it has 4 P at 2.58 Å, where In had 4 P at 2.54 Å. At a charge of 0, with one unpaired electron and 69% of the atoms' spin on four P and one Pb, it has 4 P at 2.68 Å, where In had 4 P at 2.54 Å. At a charge of −1, it has 4 P at 2.75 Å, where In had 4 P at 2.54 Å.", "The defect's own relaxation in HSE06 gained 0.00 eV at +1, 0.00 eV at 0 and 0.01 eV at −1.", "At a charge of 0 the defect can capture a hole from the valence-band top, which frees 1.51 eV. Of that relaxation, 0.06 eV is the correction for the cell's size, mostly for the ions' polarisation beyond it. The motion and its forces are only those within the cell. By the forces that set off that motion, the phonons' mean energy is 37 meV, and so the Huang–Rhys factor is 7.6. That makes the band 0.24 eV wide at half its height in the cold, and 0.31 eV at 300 K. The two states' parabolas cross 1.3 eV up, which is the classical barrier to capture without light. Any error in HSE06's gap passes into these energies. Stiff modes rule the phonons' mean energy, so the Huang–Rhys factor is a lower bound. This hybrid's light, as it's calculated here, wasn't checked against measurement."], "on DD-RSH-CAM": ["Our DFT code then relaxed the perfect cell and three of the defect's structures in DD-RSH-CAM, on the same lattice. The perfect cell's atoms moved by up to 0.01 Å, which gained 0.00 eV, and the defect's structures were given the same moves beforehand. The valence-band top and the gap of 2.38 eV are DD-RSH-CAM's by our DFT code for the crystal's own cell, whose atoms were relaxed likewise, but on a k-mesh and with its symmetry kept. That hardly changed the gap. DD-RSH-CAM's share of exact exchange falls from 100% at short range to 12% at long range, which is the inverse of the crystal's electronic permittivity, and is half way between at 0.4 Å.", "At each structure's end our DFT code searched for a lower electronic state, with the net spin free. The atoms were held in that search, so it can miss a state that is lower only once they have moved. For the states that count it found none more than 0.03 eV lower.", "With r²SCAN, VASP also relaxed the states that are stable or nearly so in a larger supercell, of 96 atoms whose images lie 13.9 Å apart, and corrected them likewise. That changed their energies by −0.03 eV at +1, −0.02 eV at 0 and −0.05 eV at −1. DD-RSH-CAM wasn't run in that cell, and its energies at those charges are given the same changes. Any other charge takes the change of the nearest one that was repeated.", "As the Fermi level rises through the gap, the defect's charge goes from +1 to 0, then −1. (+1/0) lies 1.63 eV above the valence-band top and 0.75 eV below the conduction-band bottom. (0/−1) lies 1.96 eV above the valence-band top and 0.41 eV below the conduction-band bottom.", "That puts (+1/0) 0.83 eV and (0/−1) 0.41 eV below HSE06's conduction-band bottom.", "At a charge of +1, it has 4 P at 2.60 Å, where In had 4 P at 2.54 Å. At a charge of 0, with one unpaired electron and 68% of the atoms' spin on four P and one Pb, it has 4 P at 2.67 Å, where In had 4 P at 2.54 Å. At a charge of −1, it has 4 P at 2.75 Å, where In had 4 P at 2.54 Å.", "The defect's own relaxation in DD-RSH-CAM gained 0.00 eV at +1, 0.00 eV at 0 and 0.01 eV at −1.", "At a charge of 0 the defect can capture a hole from the valence-band top, which frees 1.63 eV. The atoms then move, by 1.6 amu^½ Å in mass-weighted distance, and give 0.25 eV to phonons, so the emission peaks at 1.37 eV. Of that relaxation, 0.06 eV is the correction for the cell's size, mostly for the ions' polarisation beyond it. The motion and its forces are only those within the cell. By the forces that set off that motion, the phonons' mean energy is 37 meV, and so the Huang–Rhys factor is 6.8. That makes the band 0.23 eV wide at half its height in the cold, and 0.29 eV at 300 K. The two states' parabolas cross 1.9 eV up, which is the classical barrier to capture without light. Any error in DD-RSH-CAM's gap passes into these energies. Stiff modes rule the phonons' mean energy, so the Huang–Rhys factor is a lower bound. This hybrid's light, as it's calculated here, wasn't checked against measurement."]}, "run_times": ["HSE06 single point, with a search for lower states, in our DFT code, 2 runs (48 atoms): 66 to 94 s each on 8 vCPUs (AMD EPYC, Intel Xeon).", "HSE06 relaxation, with a search for lower states, in our DFT code, 4 runs (48 atoms): 31 to 660 s each on 8 vCPUs (AMD EPYC, Intel Xeon).", "HSE06 band edges of the host in our DFT code (4 atoms): 3 s on 16 vCPUs (AMD EPYC).", "HSE06 relaxation of the host's own cell in our DFT code (4 atoms): 10 s on 8 vCPUs (Intel Xeon).", "HSE06 band edges of the host in our DFT code (4 atoms): 5 s on 8 vCPUs (AMD EPYC).", "DD-RSH-CAM single point, with a search for lower states, in our DFT code, 2 runs (48 atoms): 38 to 85 s each on 8 vCPUs (AMD EPYC).", "DD-RSH-CAM relaxation, with a search for lower states, in our DFT code, 4 runs (48 atoms): 56 to 376 s each on 8 vCPUs (AMD EPYC, Intel Xeon).", "DD-RSH-CAM band edges of the host in our DFT code (4 atoms): 5 s on 16 vCPUs (AMD EPYC).", "DD-RSH-CAM relaxation of the host's own cell in our DFT code (4 atoms): 28 s on 8 vCPUs (Intel Xeon).", "DD-RSH-CAM band edges of the host in our DFT code (4 atoms): 12 s on 8 vCPUs (Intel Xeon).", "HSE06 single point of a reference in our DFT code, 2 runs (1 atoms): 15 s each on 8 vCPUs (AMD EPYC).", "r²SCAN single point, with a search for lower states, in our DFT code, 4 runs (48 atoms): 27 to 61 s each on 8 vCPUs (AMD EPYC, Intel Xeon).", "r²SCAN single point of a reference in our DFT code, 2 runs (1 atoms): 4 to 6 s each on 8 vCPUs (AMD EPYC).", "G₀W₀ of the host in our DFT code (4 atoms): 7 s on 16 vCPUs (AMD EPYC).", "G₀W₀ of a doped supercell in our DFT code, 2 runs (48 atoms): 42 to 55 s each on 16 vCPUs (AMD EPYC, Intel Xeon)."]}